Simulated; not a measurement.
{"material": "amorphous Si₅₉Mg₃₆Al₅ oxide", "family": "silicate glasses and oxynitrides", "design": {"base": "Si", "second": "Mg", "second_percent": 36, "third": "Al", "third_percent": 5, "fourth": null, "fourth_percent": 0, "nitrogen": 0}, "nominal_atomic_percent": {"Al": 1.91, "Mg": 13.77, "O": 61.76, "Si": 22.56}, "method": "One cell of this glass, which learned potentials quenched from the melt and DFT then relaxed. One cell's values scatter about the glass's. Springs kept the hot anions from pairing. So fast a quench leaves more disorder than a real glass has, and the composition may really crystallise or unmix. VASP then calculated the cells in r²SCAN+rVV10 at one k-point, without spin. A cell counts as relaxed if no force is over 0.15 eV/Å. A learned potential proposes how the ions follow a strain or a field, and directions in which it slides are pinned. That can leave one cell's modulus a fifth too high. The moduli are Voigt's averages, an upper bound. Neighbours are counted within 1.32 times the cation's usual distance to its three nearest anions, and their means are over the cations. The mean bond length averages each kind of bond's median. The formation energy is from the elements' crystals and molecules, whose runs had their own cutoff and k-meshes, with no correction. The electrons' responses are plain r²SCAN's. The spectrum is of independent electrons on a finer mesh, with the empty bands raised by HSE06's shift. Tauc's line is fitted where α is 30,000 to 200,000 per cm, and no gap is given where it ends well below the cells' lowest transitions. The index is at 633 nm, from ε∞ in a finite field, with that spectrum's dispersion.", "check_against_measurements": {"summary": "Against measurements on dense films and bulk glasses of oxides and oxynitrides, this method's mean error, and its root-mean-square error in a change, were: density 1% low and 5% (45 cases); Young's modulus 18% low and 21% (29 cases); index 1% high and 3% (34 cases); dielectric constant κ 3% low and 37% (76 cases); Tauc gap 13% low and 23% (31 cases, and 1 with no value). Over amorphous materials of all sorts, they were 1% high and 2% for 50 bond lengths, and 1% high and 13% for 53 coordination numbers. No formation energy or thermal conductivity was compared.", "properties": {"density": {"bar": "met", "least_change_taken_as_resolved": "12%"}, "Young's modulus": {"bar": "missed, with an error in a change of 21% (23% among films), against a bar of 11% and 64% for predicting no change", "least_change_taken_as_resolved": "26%"}, "refractive index": {"bar": "missed, with an error in a change of 4.1% among films, against a bar of 3.5% and 19% for predicting no change", "least_change_taken_as_resolved": "7%"}, "dielectric constant κ": {"bar": "missed, with an error in a change of 37% (45% among films), against a bar of 15% and 90% for predicting no change", "least_change_taken_as_resolved": "57%"}, "Tauc gap": {"bar": "missed, with an error in a change of 23%, against a bar of 9% and 39% for predicting no change", "least_change_taken_as_resolved": "26%"}, "mean bond length": {"bar": "missed, with an error in a change of 2.7% among films, against a bar of 2% and 22% for predicting no change", "least_change_taken_as_resolved": "4%"}, "mean coordination number": {"bar": "missed, with an error in a change of 13% (15% among films), against a bar of 10% and 69% for predicting no change", "least_change_taken_as_resolved": "17%"}}}, "atoms_in_the_cell": {"Al": 2, "Mg": 14, "O": 63, "Si": 23}, "density_g_per_cm3": 2.571, "youngs_modulus_gpa": 79.169, "mean_coordination": 4.205, "mean_bond_length_angstrom": 1.793, "formation_energy_ev_per_atom": -2.988, "bulk_modulus_gpa": 57.559, "shear_modulus_gpa": 31.15, "failures": [], "structure_from_the_learned_potential": {"cubic_cell_side_angstrom": 11.007, "positions_angstrom": {"Al": [[5.716, 2.366, 7.485], [8.516, 7.662, 7.802]], "Mg": [[7.093, 5.084, 1.304], [0.591, 5.095, 7.845], [0.91, 0.362, 2.055], [5.449, 8.645, 7.355], [1.584, 4.676, 4.457], [7.214, 10.617, 8.194], [8.626, 10.481, 3.231], [3.469, 5.258, 2.012], [9.035, 4.491, 9.415], [3.008, 6.816, 6.197], [0.987, 3.873, 1.608], [0.192, 1.387, 5.037], [7.286, 9.134, 5.03], [9.465, 9.72, 10.676]], "O": [[6.977, 2.042, 4.359], [8.779, 8.474, 3.664], [1.704, 1.227, 3.794], [10.063, 0.841, 3.206], [5.245, 6.071, 1.479], [5.825, 5.532, 6.318], [0.6, 0.167, 6.408], [8.779, 0.95, 1.041], [5.267, 0.279, 1.333], [8.58, 5.932, 2.682], [8.978, 3.308, 2.458], [2.581, 3.559, 2.823], [2.22, 6.206, 3.205], [4.156, 10.085, 3.318], [2.755, 1.104, 1.613], [6.334, 3.011, 1.94], [0.159, 2.157, 1.341], [4.89, 3.025, 6.124], [7.653, 6.149, 8.165], [9.162, 2.697, 10.083], [4.453, 1.871, 3.508], [1.823, 8.698, 2.309], [1.398, 8.696, 6.857], [6.514, 7.477, 10.532], [9.087, 4.57, 4.878], [3.977, 7.273, 10.45], [8.243, 10.84, 5.128], [0.065, 9.827, 0.819], [2.349, 5.903, 9.032], [3.072, 10.424, 5.678], [6.474, 4.224, 10.732], [4.528, 1.584, 8.442], [9.188, 2.154, 5.851], [7.411, 8.852, 7.172], [8.904, 8.128, 9.528], [5.311, 10.137, 8.541], [9.918, 7.626, 6.789], [0.028, 4.739, 3.074], [3.949, 7.511, 7.723], [8.476, 8.194, 1.04], [1.127, 7.534, 10.861], [3.369, 5.077, 5.434], [2.642, 10.616, 8.142], [2.02, 5.121, 0.566], [0.513, 7.928, 4.518], [5.049, 5.473, 8.801], [5.088, 8.69, 1.368], [3.562, 0.061, 10.367], [3.111, 8.077, 4.615], [9.853, 4.297, 7.476], [0.032, 5.317, 9.708], [6.783, 3.668, 8.005], [8.533, 5.783, 10.963], [6.933, 1.155, 6.938], [5.36, 9.023, 5.453], [1.097, 6.207, 6.32], [0.393, 3.386, 5.532], [5.471, 4.281, 3.956], [6.777, 9.966, 3.05], [8.531, 0.027, 9.624], [6.737, 1.619, 10.544], [4.405, 2.495, 0.259], [10.662, 7.405, 1.987]], "Si": [[5.991, 2.857, 0.278], [5.818, 2.748, 3.478], [0.687, 8.366, 1.168], [1.845, 10.301, 6.773], [8.352, 1.419, 10.468], [4.856, 4.481, 5.488], [9.477, 4.641, 3.308], [9.114, 7.517, 2.447], [9.725, 1.912, 1.997], [3.873, 6.547, 9.005], [4.013, 0.955, 0.583], [5.404, 9.987, 2.278], [7.811, 1.296, 5.565], [8.11, 7.273, 10.683], [2.898, 1.975, 3.06], [0.358, 7.665, 6.136], [4.036, 0.106, 8.8], [6.362, 5.203, 7.853], [9.866, 3.657, 6.016], [1.855, 7.689, 3.606], [3.984, 9.481, 4.781], [5.209, 7.359, 0.499], [1.337, 5.961, 10.388]]}}, "structure_relaxed_by_dft": {"cubic_cell_side_angstrom": 10.977, "positions_angstrom": {"Al": [[5.687, 2.345, 7.462], [8.497, 7.633, 7.781]], "Mg": [[7.08, 5.066, 1.304], [0.621, 5.053, 7.822], [0.889, 0.382, 2.052], [5.441, 8.624, 7.331], [1.581, 4.67, 4.461], [7.199, 10.582, 8.174], [8.609, 10.458, 3.215], [3.482, 5.233, 2.01], [9.068, 4.494, 9.404], [2.99, 6.809, 6.188], [0.989, 3.882, 1.615], [0.179, 1.379, 5.037], [7.278, 9.101, 5.01], [9.458, 9.702, 10.625]], "O": [[6.976, 2.031, 4.338], [8.776, 8.46, 3.661], [1.693, 1.211, 3.804], [10.03, 0.86, 3.207], [5.247, 6.064, 1.493], [5.845, 5.514, 6.294], [0.573, 0.147, 6.406], [8.728, 0.962, 1.049], [5.26, 0.3, 1.326], [8.549, 5.926, 2.685], [8.928, 3.319, 2.458], [2.578, 3.543, 2.825], [2.223, 6.174, 3.187], [4.139, 10.071, 3.305], [2.741, 1.094, 1.621], [6.31, 2.99, 1.918], [0.151, 2.173, 1.341], [4.872, 3.02, 6.105], [7.64, 6.126, 8.163], [9.137, 2.711, 10.086], [4.446, 1.856, 3.515], [1.841, 8.668, 2.283], [1.4, 8.643, 6.826], [6.502, 7.46, 10.493], [9.051, 4.567, 4.886], [3.963, 7.24, 10.426], [8.239, 10.8, 5.116], [0.049, 9.814, 0.836], [2.339, 5.879, 8.991], [3.057, 10.397, 5.668], [6.423, 4.245, 10.696], [4.48, 1.578, 8.409], [9.161, 2.146, 5.854], [7.395, 8.827, 7.157], [8.897, 8.104, 9.496], [5.3, 10.106, 8.523], [9.875, 7.592, 6.742], [0.025, 4.732, 3.083], [3.945, 7.499, 7.702], [8.451, 8.18, 1.039], [1.124, 7.528, 10.809], [3.372, 5.08, 5.42], [2.621, 10.559, 8.13], [2.031, 5.118, 0.563], [0.513, 7.903, 4.483], [5.024, 5.438, 8.759], [5.072, 8.685, 1.349], [3.541, 0.051, 10.349], [3.105, 8.054, 4.602], [9.832, 4.289, 7.477], [0.029, 5.302, 9.684], [6.766, 3.634, 7.979], [8.523, 5.762, 10.948], [6.897, 1.135, 6.914], [5.35, 9.003, 5.438], [1.088, 6.164, 6.275], [0.394, 3.372, 5.529], [5.473, 4.271, 3.938], [6.763, 9.943, 3.044], [8.508, 0.037, 9.593], [6.701, 1.628, 10.486], [4.365, 2.503, 0.247], [10.64, 7.377, 1.967]], "Si": [[5.954, 2.866, 0.257], [5.812, 2.733, 3.461], [0.691, 8.352, 1.154], [1.828, 10.255, 6.757], [8.319, 1.427, 10.441], [4.856, 4.478, 5.468], [9.441, 4.64, 3.315], [9.095, 7.502, 2.439], [9.683, 1.926, 1.993], [3.862, 6.525, 8.977], [3.992, 0.959, 0.583], [5.391, 9.972, 2.267], [7.793, 1.283, 5.552], [8.098, 7.252, 10.654], [2.89, 1.958, 3.072], [0.348, 7.626, 6.097], [4.013, 0.092, 8.782], [6.357, 5.172, 7.839], [9.837, 3.649, 6.016], [1.863, 7.661, 3.579], [3.973, 9.459, 4.766], [5.202, 7.343, 0.498], [1.336, 5.951, 10.356]]}}, "run_times": ["melt and quench on the learned potential PET-MAD-S 1.6 (with VASP's single points, to correct its pressure), 6 runs (102 atoms): 3,084 to 12,856 s each on 4 vCPUs (AMD EPYC, Intel Xeon).", "r²SCAN+rVV10 relaxation in VASP, 6 runs (102 atoms): 203 to 464 s each on 16 vCPUs (AMD EPYC, Intel Xeon).", "r²SCAN response to a field in VASP, 4 runs (102 atoms): 488 to 1,362 s each on 16 vCPUs (AMD EPYC, Intel Xeon).", "r²SCAN+rVV10 force constants in VASP, 4 runs (102 atoms): 345 to 581 s each on 16 vCPUs (AMD EPYC, Intel Xeon).", "r²SCAN+rVV10 elastic constants in VASP, 6 runs (102 atoms): 532 to 1,648 s each on 16 vCPUs (AMD EPYC, Intel Xeon).", "HSE06 levels in VASP, 4 runs (102 atoms): 80 to 133 s each on 16 vCPUs (AMD EPYC, Intel Xeon).", "r²SCAN optical spectrum in VASP, 4 runs (102 atoms): 314 to 429 s each on 16 vCPUs (Intel Xeon)."]}